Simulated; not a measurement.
{"formula": "SrGe3S4", "space_group": "Pm", "property": "effective masses", "method": {"name": "r²SCAN without spin–orbit coupling or phonons, as the bare bands' conductivity masses, averaged over each edge's carriers at 300 K", "program": "The DFT code and BoltzTraP2 26.3.1", "known_error": "In our tests against HSE06 with spin–orbit coupling, r²SCAN's mean masses were 8% off for the electrons of 12 semiconductors and 13% off for the holes of nine, which were mostly too light."}, "notes": ["A carrier's mass is the harmonic mean over directions.", "The distance to the next band is the least at one k-point, among the states within 0.1 eV of the edge.", "Coordinates of k are in the reciprocal axes of the conventional cell."], "structure": {"cell": {"a": 4.3, "b": 3.817, "c": 10.921, "beta": 91.49}, "sites": [["Sr", "1a", 0, 0, 0], ["Ge", "1a", 0.1774, 0, 0.5161], ["Ge", "1b", 0.5338, 0.5, 0.7159], ["Ge", "1b", 0.7737, 0.5, 0.2359], ["S", "1a", 0.4273, 0, 0.2316], ["S", "1a", 0.9023, 0, 0.7154], ["S", "1b", 0.4946, 0.5, 0.9287], ["S", "1b", 0.8477, 0.5, 0.4481]], "relaxed_in": "r²SCAN", "starting_structure": "a calculated one from the Open Quantum Materials Database"}, "values": {"electron_mass_mₑ": 0.33, "electron_masses_by_direction_mₑ": {"along b": 0.2, "at 6° from a": 0.26, "at 6° from the normal to the ab plane": 4.2}, "electron_density_of_states_mass_mₑ": 0.57, "effective_density_of_conduction_states_at_300_K_per_cm3": 1.1e+19, "conduction_bottom_at": "zone-boundary point k = (0.5, 0, 0)", "distance_to_the_next_conduction_band_eV": 0.6, "hole_mass_mₑ": 1.1, "hole_masses_by_direction_mₑ": {"along b": 0.8, "at 6° from the normal to the bc plane": 0.91, "at 6° from c": 2.6}, "hole_density_of_states_mass_mₑ": 1.8, "effective_density_of_valence_states_at_300_K_per_cm3": 6.2e+19, "valence_top_at": "near k = (0.45, 0, −0.22)", "distance_to_the_next_valence_band_eV": 0.02}, "ground_state": {"method": "r²SCAN", "program": "dft", "energy_above_hull_meV_per_atom": 103, "magnetic_order": "none"}, "notes_on_the_results": {"notes": ["The remaining notes are on the crystal's structure and ground state.", "At its size, the gap in r²SCAN is typically 20 to 40% too narrow, by our tests, and can be under half the real one."]}, "run_times": {"this_property": ["r²SCAN single point with band energies, 2 runs (8 atoms, 60 k-points): 6 s (bands at 1 k-point) and 19 s (bands at 88 k-points) on 4 vCPUs (AMD EPYC).", "r²SCAN single point with band energies, 4 runs (8 atoms, 60 k-points): from 9 s (bands at 227 k-points) to 12 s (bands at 320 k-points) on 16 vCPUs (AMD EPYC), summing to 42 s.", "BoltzTraP2, band interpolation and Boltzmann transport (8 atoms, 4 bands, 539 irreducible k-points): 7 s on 4 vCPUs (AMD EPYC).", "Together these used 13 vCPU-minutes."]}}